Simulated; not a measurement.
{"formula": "SrAuSbTe3", "space_group": "P2_1/m", "property": "band gap under pressure", "method": {"name": "r²SCAN+rVV10, from cells of slightly less and more volume with the shape and atoms relaxed, at 0 K", "program": "dft", "known_error": "In our tests of r²SCAN on nine mostly stiff crystals without moments, the gap's dE/d ln V was on average 1.0 eV from the measured one and its dE/dP 7 meV per GPa, though a soft crystal's error per GPa can be many times that."}, "notes": ["The slopes leave out spin–orbit coupling, which can change them.", "The remaining notes are on the crystal's structure and ground state.", "Without spin–orbit coupling, a narrow gap in r²SCAN+rVV10 of a compound of Sb, Te, Hg or Tl can be too wide as well as too narrow.", "With spin–orbit coupling a gap in r²SCAN+rVV10 is usually too narrow, so it needn't be nearer the real one than the gap without."], "structure": {"cell": {"a": 8.84, "b": 4.407, "c": 9.753, "beta": 101.02}, "sites": [["Sr", "2e", 0.1704, 0.25, 0.2659], ["Au", "2e", 0.0691, 0.25, 0.5816], ["Sb", "2e", 0.6637, 0.25, 0.1462], ["Te", "2e", 0.1062, 0.25, 0.8808], ["Te", "2e", 0.5761, 0.25, 0.8344], ["Te", "2e", 0.7382, 0.25, 0.4718]], "relaxed_in": "r²SCAN+rVV10", "starting_structure": "a calculated one from the Alexandria database"}, "values": {"gap_slope_with_pressure_meV_per_GPa": 60.4, "gap_slope_with_log_volume_eV": -2.2, "least_direct_gap_slope_with_log_volume_eV": -3.29, "hydrostatic_bulk_modulus_GPa": 36.4}, "ground_state": {"method": "r²SCAN+rVV10", "program": "dft", "energy_above_hull_meV_per_atom": 88, "band_gap_eV": 0.55, "band_gap_with_spin_orbit_eV": 0.39, "magnetic_order": "none"}, "notes_on_the_results": {"notes": ["With 2% less and more volume (steps of 0.02 in ln V), and the shape and atoms relaxed, the pressure changes by +0.77 and −0.69 GPa, which is a bulk modulus of 36.4 GPa. Each 1% of volume changes a by 0.61%, b by 0.20% and c by 0.18%, and the angles too.", "The r²SCAN+rVV10 gap changes by +43 meV when squeezed and by −45 meV when stretched, so dE/d ln V is −2.20 eV and dE/dP is 60.4 meV per GPa.", "The least direct gap changes by +67 meV when squeezed and by −65 meV when stretched, so its dE/d ln V is −3.29 eV and its dE/dP is 90.3 meV per GPa."]}, "run_times": {"this_property": ["r²SCAN+rVV10 relaxation in a fixed cell, 9 runs (12 atoms, 100 k-points): from 16 s (4 steps) to 32 s (6 steps) on 16 vCPUs, summing to 3.6 min.", "r²SCAN+rVV10 single point with band energies, 3 runs (12 atoms, 72 k-points): from 9 s (bands at 36 k-points) to 13 s (bands at 56 k-points) on 16 vCPUs (AMD EPYC), summing to 34 s.", "Together these used 67 vCPU-minutes."]}}